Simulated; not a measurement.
{"formula": "Ag3VS4", "space_group": "Pmn2_1", "property": "band gap under pressure", "method": {"name": "r²SCAN, from cells of slightly less and more volume with the shape and atoms relaxed, at 0 K", "program": "dft", "known_error": "In our tests of r²SCAN on nine mostly stiff crystals without moments, the gap's dE/d ln V was on average 1.0 eV from the measured one and its dE/dP 7 meV per GPa, though a soft crystal's error per GPa can be many times that."}, "notes": ["The remaining notes are on the crystal's structure and ground state.", "r²SCAN puts Cu's and Ag's filled d levels too high, so such a compound's gap is typically 0.6 to 1.1 eV too narrow, and can close."], "values": {"gap_slope_with_pressure_meV_per_GPa": -31.9, "gap_slope_with_log_volume_eV": 1.77, "least_direct_gap_slope_with_log_volume_eV": 1.98, "hydrostatic_bulk_modulus_GPa": 55.4}, "structure": {"cell": {"a": 7.736, "b": 6.824, "c": 6.692}, "sites": [["Ag", "2a", 0, 0.1507, 0], ["Ag", "4b", 0.2487, 0.3221, 0.4933], ["V", "2a", 0, 0.8218, 0.5137], ["S", "2a", 0, 0.1193, 0.626], ["S", "2a", 0, 0.8242, 0.1921], ["S", "4b", 0.2309, 0.6716, 0.6204]], "relaxed_in": "r²SCAN", "starting_structure": "a calculated one from the Alexandria database"}, "ground_state": {"method": "r²SCAN", "program": "dft", "energy_above_hull_meV_per_atom": 0, "band_gap_eV": 0.82, "magnetic_order": "none"}, "notes_on_the_results": {"notes": ["With 2% less and more volume (steps of 0.02 in ln V), and the shape and atoms relaxed, the pressure changes by +1.13 and −1.09 GPa, which is a bulk modulus of 55.4 GPa. Each 1% of volume changes a by 0.54%, b by 0.44% and c by 0.03%.", "The r²SCAN gap changes by −36 meV when squeezed and by +35 meV when stretched, so dE/d ln V is 1.77 eV and dE/dP is −31.9 meV per GPa.", "The least direct gap changes by −42 meV when squeezed and by +38 meV when stretched, so its dE/d ln V is 1.98 eV and its dE/dP is −35.8 meV per GPa."]}, "run_times": {"this_property": ["r²SCAN relaxation in a fixed cell, 8 runs (16 atoms, 120 k-points): from 22 s (3 steps) to 34 s (5 steps) on 16 vCPUs (AMD EPYC), summing to 3.8 min.", "r²SCAN single point with band energies, 3 runs (16 atoms, 72 k-points, bands at 47 k-points): 15 to 17 s each on 16 vCPUs (AMD EPYC), summing to 48 s.", "Together these used 74 vCPU-minutes."]}}